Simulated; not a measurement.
{"formula": "Sm2NiMnO6", "space_group": "P2_1/c", "property": "shifts of the vibrations at Γ with pressure", "method": {"name": "harmonic modes at Γ, from force constants by displacements in r²SCAN+U, in cells with 2% less and more volume, with the shape and atoms relaxed, in the same magnetic order", "program": "Our DFT code, with our own scripts for the modes and their slopes", "known_error": "We haven't tested a magnet's slopes against measurement, but in 14 insulators without moments, half of 62 measured slopes, all under 10 cm⁻¹ per GPa, were met within 0.4."}, "notes": ["A Grüneisen parameter is −d ln ν/d ln V, and a slope is that times the frequency over the bulk modulus, both at zero pressure and 0 K.", "In our tests, two codes' Grüneisen parameters differed by up to 0.15 for lines above 170 cm⁻¹, and mostly by up to 0.4 for those from 90 to 150, and none under 90 was compared. For a line near 90 cm⁻¹ that pressure softens fast, they were −5.9 and −4.4.", "Polar modes are taken at their transverse frequencies.", "The cell's angles change too, so the axes' changes needn't add up to the volume's.", "Our tests of these vibrations against measurement had no crystal with a partly filled 4f shell in the core.", "The remaining notes are on the crystal's structure and ground state.", "Sm is calculated as trivalent, with its 4f electrons held in the core, so their moment and levels are left out. Its PAW file is pslibrary's, regenerated with an added f projector that was set by agreement with VASP.", "Sm's empty 4f level may really lie below the conduction band, and narrow the gap.", "In our tests on oxides, the gap in r²SCAN with a U missed measured ones by 0.5 eV on average, and was about as often too wide as too narrow.", "r²SCAN+U can choose the wrong magnetic order, or give one to a crystal that really has none."], "structure": {"cell": {"a": 5.33, "b": 5.533, "c": 9.277, "beta": 124.92}, "sites": [["Sm", "4e", 0.2351, 0.0594, 0.7494], ["Ni", "2a", 0, 0, 0], ["Mn", "2d", 0.5, 0, 0.5], ["O", "4e", 0.1666, 0.1953, 0.4547], ["O", "4e", 0.259, 0.7141, 0.4519], ["O", "4e", 0.3474, 0.0236, 0.2584]], "relaxed_in": "r²SCAN+U (U = 2.4 eV on Ni and 1.7 eV on Mn)", "starting_structure": "a calculated one from the Materials Project"}, "values": {"highest_mode_slope_cm-1_per_GPa": 5.8, "highest_mode_gruneisen_parameter": 1.65, "least_gruneisen_parameter_of_modes_from_50_cm-1": 0.01, "modes": [{"frequency_cm-1": 93, "symmetry": "Au", "allowed_in": "infrared", "gruneisen_parameter": 1.7, "slope_cm-1_per_GPa": 0.9, "kinetic_energy_and_motion": "Sm 88%"}, {"frequency_cm-1": 105, "symmetry": "Ag", "allowed_in": "Raman", "gruneisen_parameter": 0.3, "slope_cm-1_per_GPa": 0.2, "kinetic_energy_and_motion": "Sm 94%"}, {"frequency_cm-1": 107, "symmetry": "Bg", "allowed_in": "Raman", "gruneisen_parameter": 1.1, "slope_cm-1_per_GPa": 0.6, "kinetic_energy_and_motion": "Sm 97%"}, {"frequency_cm-1": 124, "symmetry": "Au", "allowed_in": "infrared", "gruneisen_parameter": 1.7, "slope_cm-1_per_GPa": 1.1, "kinetic_energy_and_motion": "Sm 84%"}, {"frequency_cm-1": 133, "symmetry": "Bu", "allowed_in": "infrared", "gruneisen_parameter": 1.1, "slope_cm-1_per_GPa": 0.8, "kinetic_energy_and_motion": "Sm 84%"}, {"frequency_cm-1": 143, "symmetry": "Ag", "allowed_in": "Raman", "gruneisen_parameter": 1.9, "slope_cm-1_per_GPa": 1.4, "kinetic_energy_and_motion": "Sm 97%"}, {"frequency_cm-1": 145, "symmetry": "Ag", "allowed_in": "Raman", "gruneisen_parameter": 1.7, "slope_cm-1_per_GPa": 1.3, "kinetic_energy_and_motion": "Sm 93%"}, {"frequency_cm-1": 161, "symmetry": "Bg", "allowed_in": "Raman", "gruneisen_parameter": 1.1, "slope_cm-1_per_GPa": 0.9, "kinetic_energy_and_motion": "Sm 97%"}, {"frequency_cm-1": 168, "symmetry": "Bg", "allowed_in": "Raman", "gruneisen_parameter": 1.5, "slope_cm-1_per_GPa": 1.4, "kinetic_energy_and_motion": "Sm 90%"}, {"frequency_cm-1": 178, "symmetry": "Bu", "allowed_in": "infrared", "gruneisen_parameter": 1.86, "slope_cm-1_per_GPa": 1.8, "kinetic_energy_and_motion": "Sm 37%, Ni 28%, O 22%"}, {"frequency_cm-1": 180, "symmetry": "Au", "allowed_in": "infrared", "gruneisen_parameter": 1.24, "slope_cm-1_per_GPa": 1.2, "kinetic_energy_and_motion": "Ni 47%, O 26%, Mn 18%"}, {"frequency_cm-1": 180, "symmetry": "Bu", "allowed_in": "infrared", "gruneisen_parameter": 1.47, "slope_cm-1_per_GPa": 1.4, "kinetic_energy_and_motion": "Ni 39%, Sm 30%, O 16%"}, {"frequency_cm-1": 188, "symmetry": "Bu", "allowed_in": "infrared", "gruneisen_parameter": 1.49, "slope_cm-1_per_GPa": 1.5, "kinetic_energy_and_motion": "Ni 37%, O 34%, Mn 19%"}, {"frequency_cm-1": 194, "symmetry": "Au", "allowed_in": "infrared", "gruneisen_parameter": 1.3, "slope_cm-1_per_GPa": 1.4, "kinetic_energy_and_motion": "Ni 39%, Sm 35%"}, {"frequency_cm-1": 219, "symmetry": "Au", "allowed_in": "infrared", "gruneisen_parameter": 0.97, "slope_cm-1_per_GPa": 1.1, "kinetic_energy_and_motion": "Ni 69%, Mn 16%"}, {"frequency_cm-1": 236, "symmetry": "Bg", "allowed_in": "Raman", "gruneisen_parameter": 0.72, "slope_cm-1_per_GPa": 0.9, "kinetic_energy_and_motion": "O 97%"}, {"frequency_cm-1": 251, "symmetry": "Ag", "allowed_in": "Raman", "gruneisen_parameter": 0.91, "slope_cm-1_per_GPa": 1.2, "kinetic_energy_and_motion": "O 90%"}, {"frequency_cm-1": 272, "symmetry": "Au", "allowed_in": "infrared", "gruneisen_parameter": 1.89, "slope_cm-1_per_GPa": 2.8, "kinetic_energy_and_motion": "O 45%, Mn 38%, Ni 16%"}, {"frequency_cm-1": 275, "symmetry": "Au", "allowed_in": "infrared", "gruneisen_parameter": 2.16, "slope_cm-1_per_GPa": 3.2, "kinetic_energy_and_motion": "O 41%, Ni 39%"}, {"frequency_cm-1": 275, "symmetry": "Bu", "allowed_in": "infrared", "gruneisen_parameter": 2.21, "slope_cm-1_per_GPa": 3.3, "kinetic_energy_and_motion": "Ni 55%, O 33%"}, {"frequency_cm-1": 276, "symmetry": "Bg", "allowed_in": "Raman", "gruneisen_parameter": 0.01, "slope_cm-1_per_GPa": 0.0, "kinetic_energy_and_motion": "O 99%"}, {"frequency_cm-1": 284, "symmetry": "Bu", "allowed_in": "infrared", "gruneisen_parameter": 1.88, "slope_cm-1_per_GPa": 2.9, "kinetic_energy_and_motion": "Ni 36%, O 33%, Mn 18%"}, {"frequency_cm-1": 292, "symmetry": "Au", "allowed_in": "infrared", "gruneisen_parameter": 1.92, "slope_cm-1_per_GPa": 3.0, "kinetic_energy_and_motion": "Ni 50%, O 28%, Mn 18%"}, {"frequency_cm-1": 293, "symmetry": "Bu", "allowed_in": "infrared", "gruneisen_parameter": 1.87, "slope_cm-1_per_GPa": 3.0, "kinetic_energy_and_motion": "Ni 57%, O 27%, Mn 16%"}, {"frequency_cm-1": 295, "symmetry": "Ag", "allowed_in": "Raman", "gruneisen_parameter": 0.68, "slope_cm-1_per_GPa": 1.1, "kinetic_energy_and_motion": "O 98%"}, {"frequency_cm-1": 324, "symmetry": "Au", "allowed_in": "infrared", "gruneisen_parameter": 1.19, "slope_cm-1_per_GPa": 2.1, "kinetic_energy_and_motion": "O 78%, Mn 17%"}, {"frequency_cm-1": 339, "symmetry": "Ag", "allowed_in": "Raman", "gruneisen_parameter": 1.09, "slope_cm-1_per_GPa": 2.0, "kinetic_energy_and_motion": "O 98%"}, {"frequency_cm-1": 340, "symmetry": "Bg", "allowed_in": "Raman", "gruneisen_parameter": 1.73, "slope_cm-1_per_GPa": 3.2, "kinetic_energy_and_motion": "O 94%"}, {"frequency_cm-1": 350, "symmetry": "Bu", "allowed_in": "infrared", "gruneisen_parameter": 1.04, "slope_cm-1_per_GPa": 2.0, "kinetic_energy_and_motion": "O 79%, Mn 15%"}, {"frequency_cm-1": 356, "symmetry": "Au", "allowed_in": "infrared", "gruneisen_parameter": 0.68, "slope_cm-1_per_GPa": 1.3, "kinetic_energy_and_motion": "O 79%"}, {"frequency_cm-1": 373, "symmetry": "Bu", "allowed_in": "infrared", "gruneisen_parameter": 0.84, "slope_cm-1_per_GPa": 1.7, "kinetic_energy_and_motion": "O 81%"}, {"frequency_cm-1": 387, "symmetry": "Ag", "allowed_in": "Raman", "gruneisen_parameter": 0.67, "slope_cm-1_per_GPa": 1.4, "kinetic_energy_and_motion": "O 98%"}, {"frequency_cm-1": 402, "symmetry": "Au", "allowed_in": "infrared", "gruneisen_parameter": 1.35, "slope_cm-1_per_GPa": 2.9, "kinetic_energy_and_motion": "O 76%, Mn 17%"}, {"frequency_cm-1": 407, "symmetry": "Bu", "allowed_in": "infrared", "gruneisen_parameter": 1.06, "slope_cm-1_per_GPa": 2.3, "kinetic_energy_and_motion": "O 49%, Mn 44%"}, {"frequency_cm-1": 410, "symmetry": "Bg", "allowed_in": "Raman", "gruneisen_parameter": 1.09, "slope_cm-1_per_GPa": 2.4, "kinetic_energy_and_motion": "O 97%"}, {"frequency_cm-1": 421, "symmetry": "Au", "allowed_in": "infrared", "gruneisen_parameter": 0.87, "slope_cm-1_per_GPa": 2.0, "kinetic_energy_and_motion": "O 55%, Mn 44%"}, {"frequency_cm-1": 437, "symmetry": "Bu", "allowed_in": "infrared", "gruneisen_parameter": 1.17, "slope_cm-1_per_GPa": 2.8, "kinetic_energy_and_motion": "O 64%, Mn 34%"}, {"frequency_cm-1": 452, "symmetry": "Bu", "allowed_in": "infrared", "gruneisen_parameter": 1.1, "slope_cm-1_per_GPa": 2.7, "kinetic_energy_and_motion": "O 65%, Mn 33%"}, {"frequency_cm-1": 463, "symmetry": "Ag", "allowed_in": "Raman", "gruneisen_parameter": 1.31, "slope_cm-1_per_GPa": 3.3, "kinetic_energy_and_motion": "O 100%"}, {"frequency_cm-1": 470, "symmetry": "Au", "allowed_in": "infrared", "gruneisen_parameter": 0.99, "slope_cm-1_per_GPa": 2.5, "kinetic_energy_and_motion": "O 77%, Mn 21%"}, {"frequency_cm-1": 475, "symmetry": "Ag", "allowed_in": "Raman", "gruneisen_parameter": 1.18, "slope_cm-1_per_GPa": 3.0, "kinetic_energy_and_motion": "O 100%"}, {"frequency_cm-1": 475, "symmetry": "Bg", "allowed_in": "Raman", "gruneisen_parameter": 0.74, "slope_cm-1_per_GPa": 1.9, "kinetic_energy_and_motion": "O 99%"}, {"frequency_cm-1": 490, "symmetry": "Bu", "allowed_in": "infrared", "gruneisen_parameter": 0.55, "slope_cm-1_per_GPa": 1.5, "kinetic_energy_and_motion": "O 92%"}, {"frequency_cm-1": 498, "symmetry": "Bg", "allowed_in": "Raman", "gruneisen_parameter": 2.2, "slope_cm-1_per_GPa": 5.9, "kinetic_energy_and_motion": "O 100%; stretches Ni–O and Mn–O"}, {"frequency_cm-1": 506, "symmetry": "Au", "allowed_in": "infrared", "gruneisen_parameter": 1.7, "slope_cm-1_per_GPa": 4.7, "kinetic_energy_and_motion": "O 90%; stretches Ni–O"}, {"frequency_cm-1": 509, "symmetry": "Ag", "allowed_in": "Raman", "gruneisen_parameter": 2.02, "slope_cm-1_per_GPa": 5.6, "kinetic_energy_and_motion": "O 100%; stretches Mn–O and Ni–O"}, {"frequency_cm-1": 516, "symmetry": "Ag", "allowed_in": "Raman", "gruneisen_parameter": 2.21, "slope_cm-1_per_GPa": 6.2, "kinetic_energy_and_motion": "O 100%; stretches Mn–O and Ni–O"}, {"frequency_cm-1": 530, "symmetry": "Bg", "allowed_in": "Raman", "gruneisen_parameter": 1.02, "slope_cm-1_per_GPa": 2.9, "kinetic_energy_and_motion": "O 100%"}, {"frequency_cm-1": 531, "symmetry": "Bu", "allowed_in": "infrared", "gruneisen_parameter": 2.37, "slope_cm-1_per_GPa": 6.8, "kinetic_energy_and_motion": "O 87%; stretches Mn–O"}, {"frequency_cm-1": 541, "symmetry": "Au", "allowed_in": "infrared", "gruneisen_parameter": 2.19, "slope_cm-1_per_GPa": 6.4, "kinetic_energy_and_motion": "O 90%; stretches Mn–O and Ni–O"}, {"frequency_cm-1": 552, "symmetry": "Au", "allowed_in": "infrared", "gruneisen_parameter": 2.12, "slope_cm-1_per_GPa": 6.3, "kinetic_energy_and_motion": "O 87%; stretches Mn–O and Ni–O"}, {"frequency_cm-1": 564, "symmetry": "Bu", "allowed_in": "infrared", "gruneisen_parameter": 2.02, "slope_cm-1_per_GPa": 6.2, "kinetic_energy_and_motion": "O 91%; stretches Mn–O and Ni–O"}, {"frequency_cm-1": 570, "symmetry": "Bu", "allowed_in": "infrared", "gruneisen_parameter": 2.12, "slope_cm-1_per_GPa": 6.5, "kinetic_energy_and_motion": "O 87%; stretches Mn–O and Ni–O"}, {"frequency_cm-1": 588, "symmetry": "Au", "allowed_in": "infrared", "gruneisen_parameter": 1.6, "slope_cm-1_per_GPa": 5.1, "kinetic_energy_and_motion": "O 73%, Mn 26%; stretches Mn–O"}, {"frequency_cm-1": 608, "symmetry": "Bg", "allowed_in": "Raman", "gruneisen_parameter": 1.74, "slope_cm-1_per_GPa": 5.7, "kinetic_energy_and_motion": "O 99%; stretches Ni–O and Mn–O"}, {"frequency_cm-1": 633, "symmetry": "Bg", "allowed_in": "Raman", "gruneisen_parameter": 1.63, "slope_cm-1_per_GPa": 5.6, "kinetic_energy_and_motion": "O 99%; stretches Mn–O and Ni–O"}, {"frequency_cm-1": 647, "symmetry": "Ag", "allowed_in": "Raman", "gruneisen_parameter": 1.65, "slope_cm-1_per_GPa": 5.8, "kinetic_energy_and_motion": "O 100%; stretches Mn–O and Ni–O"}], "bulk_modulus_GPa": 185, "percent_change_of_axes_for_1_percent_of_volume": {"a": 0.27, "b": 0.43, "c": 0.28}}, "ground_state": {"method": "r²SCAN+U", "program": "our DFT code", "energy_above_hull_meV_per_atom": 0, "magnetic_order_without_4f_moments": "ferromagnetic"}, "notes_on_the_results": {"notes": ["A separate calculation of its harmonic spectrum, by frozen waves, found no imaginary mode at its own wavevectors."]}, "run_times": {"this_property": ["Our DFT code, r²SCAN+U relaxation in a fixed cell, 9 runs (20 atoms, 200 k-points, spin-polarised): from 29 s (1 step) to 58 s (4 steps) on 16 vCPUs (AMD EPYC), summing to 6.7 min.", "Our DFT code, r²SCAN+U finite-difference Γ-point phonons with their ground state, 3 runs (20 atoms, 72 k-points, spin-polarised): 15 to 21 min each on 16 vCPUs, summing to 55 min.", "Together these used 16 vCPU-hours."]}}